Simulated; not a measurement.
{"formula": "Y3AsTe3", "space_group": "P6_3/m", "property": "band gap under pressure", "method": {"name": "r²SCAN+rVV10, from cells of slightly less and more volume with the shape and atoms relaxed, at 0 K", "program": "dft", "known_error": "In our tests of r²SCAN on nine mostly stiff crystals without moments, the gap's dE/d ln V was on average 1.0 eV from the measured one and its dE/dP 7 meV per GPa, though a soft crystal's error per GPa can be many times that."}, "notes": ["The remaining notes are on the crystal's structure and ground state.", "The ground state's two gaps alone don't show whether spin–orbit coupling has inverted the bands.", "With spin–orbit coupling a gap in r²SCAN+rVV10 is usually too narrow, unless the bands are inverted, so it needn't be nearer the real one than the gap without."], "caution": "Some of these results are doubtful; see the notes after them.", "structure": {"cell": {"a": 11.905, "c": 4.155}, "sites": [["Y", "6h", 0.4901, 0.1485, 0.25], ["As", "2c", "1/3", "2/3", 0.25], ["Te", "6h", 0.36, 0.3159, 0.25]], "relaxed_in": "r²SCAN+rVV10", "starting_structure": "a calculated one from the Open Quantum Materials Database"}, "values": {"gap_slope_with_pressure_meV_per_GPa": -74.6, "gap_slope_with_log_volume_eV": 2.56, "least_direct_gap_slope_with_log_volume_eV": 2.7, "hydrostatic_bulk_modulus_GPa": 34.3}, "ground_state": {"method": "r²SCAN+rVV10", "program": "dft", "energy_above_hull_meV_per_atom": 125, "band_gap_eV": 0.31, "band_gap_with_spin_orbit_eV": 0.19, "magnetic_order": "none"}, "notes_on_the_results": {"notes": ["With 1% less and more volume (steps of 0.01 in ln V), and the shape and atoms relaxed, the pressure changes by +0.35 and −0.34 GPa, which is a bulk modulus of 34.3 GPa. Each 1% of volume changes a by 0.38% and c by 0.23%.", "The r²SCAN+rVV10 gap changes by −26 meV when squeezed and by +25 meV when stretched, so dE/d ln V is 2.56 eV and dE/dP is −74.6 meV per GPa.", "The least direct gap changes by −27 meV when squeezed and by +27 meV when stretched, so its dE/d ln V is 2.70 eV and its dE/dP is −78.9 meV per GPa.", "Spin–orbit coupling may invert the bands, and these values, which leave it out, could then be far off.", "The remaining notes are on the crystal's structure and ground state.", "In r²SCAN+rVV10, a gap as narrow as this crystal's is often half the real one, or less."]}, "run_times": {"this_property": ["r²SCAN+rVV10 relaxation in a fixed cell, 5 runs (14 atoms, 144 k-points): from 8 s (1 step) to 21 s (4 steps) on 16 vCPUs (AMD EPYC), summing to 64 s.", "r²SCAN+rVV10 single point with band energies, 3 runs (14 atoms, 72 k-points, bands at 36 k-points): 11 to 13 s each on 16 vCPUs (AMD EPYC), summing to 37 s.", "Together these used 27 vCPU-minutes."]}}